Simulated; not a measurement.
{"formula": "Ba2Mn(PO4)2", "space_group": "P2_1/c", "property": "lattice thermal conductivity", "of": {"temperature_K": 600}, "method": {"name": "the phonons' Boltzmann equation with three-phonon, four-phonon and isotope scattering but none by spins, and wave-like tunnelling between branches, on forces from r²SCAN+U", "program": "The DFT code, phono3py 4.13 and FourPhonon 1.3, with our own scripts for the force constants", "known_error": "In our tests near 300 K, some in PBEsol, crystals that were too anharmonic for this method or had imaginary modes came out at 0.3 to 4 times the measured value."}, "notes": ["The forces are those of the antiferromagnetic state that was calculated, at 0 K. Heat that the spins carry is left out, and so is their scattering of phonons. That scattering would lower the lattice's part, above all where the spins are disordered. In our test at 300 K, MnF₂, MnO and MnTe, and NiO and Fe₂O₃ with a U, came out at 0.7 to 1.4 times their measured conductivities, but Cr₂O₃ at 3.4 times.", "An element's sites are numbered in the order in which the structure lists them.", "Wavevectors q are in the reciprocal axes of the conventional cell.", "The remaining notes are on the crystal's structure and ground state.", "In our tests on oxides of divalent Mn or Ni, the gap in r²SCAN with a U was mostly too narrow, by up to 1.8 eV.", "r²SCAN+U can choose the wrong magnetic order, or give one to a crystal that really has none."], "caution": "Some of these results are doubtful; see the notes after them.", "values": {"conductivity_W_per_m_K": null}, "structure": {"cell": {"a": 5.32, "b": 9.019, "c": 17.102, "beta": 107.84}, "sites": [["Ba", "4e", 0.0336, 0.1571, 0.2705], ["Ba", "4e", 0.1841, 0.7027, 0.9793], ["Mn", "4e", 0.4036, 0.017, 0.1364], ["P", "4e", 0.1828, 0.0951, 0.9219], ["P", "4e", 0.426, 0.1051, 0.6627], ["O", "4e", 0.1011, 0.6505, 0.6228], ["O", "4e", 0.216, 0.5604, 0.3878], ["O", "4e", 0.2281, 0.0964, 0.0142], ["O", "4e", 0.2611, 0.0339, 0.5811], ["O", "4e", 0.2797, 0.6145, 0.833], ["O", "4e", 0.313, 0.2384, 0.1692], ["O", "4e", 0.3819, 0.197, 0.8987], ["O", "4e", 0.4009, 0.0102, 0.7356]], "relaxed_in": "r²SCAN+U (U = 1.7 eV on Mn)", "starting_structure": "a measured one from the Crystallography Open Database"}, "ground_state": {"method": "r²SCAN+U", "program": "dft", "energy_above_hull_meV_per_atom": 0, "magnetic_order": "antiferromagnetic"}, "notes_on_the_results": {"notes": ["The conductivity isn't settled, since the calculation gives its phonons a mean width of 15.4% of their frequencies, counting none as over 100%, which is too wide for the method, whose limit is 8%. That width may be the method's error, since the crystal has stiff bonds, with phonons up to 1155 cm⁻¹, and where such bonds swing, as in a molecular ion, this method can overstate four-phonon scattering. Without four-phonon scattering, whose calculated rates are unsure once they are so high, the mean width would be 7.5%. The fitted force constants give no imaginary phonon.", "The solution itself came to 0.71 W/(m K), as a mean over directions. That and the figures below may be far off, and count as no values. In our tests, crystals that were too anharmonic mostly came out at 0.4 to 0.9 times their measured conductivities, but CuI at 4 times. The force constants were fitted to the forces in 36 randomly displaced supercells, with Born charges found by perturbation theory with PBEsol+U, on the crystal as relaxed in that, with a U of 3.9 eV on Mn.", "By direction, the solution came to 0.67 W/(m K) along a, 0.59 along b and 0.82 along c, and its principal values are 0.59, 0.67 and 0.86. The lowest lies along b.", "The heat capacity is 2.44 MJ/(m³ K). In displacements as large as classical thermal motion's, the cubic forces are 19% of the harmonic ones. The strongest bonds set that figure, which says little of a loosely held atom. Over all the modes, most of which carry little heat, the phonons' widths are on average 15.4% of their frequencies, and would be 7.5% without four-phonon scattering. Four-phonon collisions make 38% of the scattering of those that carry the heat.", "Half of the heat is carried by phonons below 38 cm⁻¹, and nine tenths below 276, in a spectrum that reaches 1155 and whose widest gap runs from 599 to 930. Half is carried by free paths of over 1.9 nm, in modes that hold 0.39% of the heat capacity. Half is carried by phonons that are faster than 1.9 km/s, and half by those that live longer than 1.2 ps. These medians follow whichever modes still carry the heat, so more scattering can raise them.", "By frequency, in steps of 100 cm⁻¹ from zero, the shares of the heat are 78, 8, 5, 0, 2 and 3%, with 3% above 600. By branch, counted from the lowest at each wavevector, the first 6 carry 26, 21, 14, 2, 1 and 1%, and the other 150 together 35%.", "These are the 8 modes with the largest shares of the heat on this mesh of 63 wavevectors, each with its number of equivalent wavevectors, its frequency, speed and lifetime, and their joint share: branch 1 at q = (0, 0, 1/3), ×2, 19 cm⁻¹, 2.8 km/s, 9.7 ps, 10.9%; branch 3 at q = (0, 0, 1/3), ×2, 35 cm⁻¹, 3.9 km/s, 3.0 ps, 6.7%; branch 2 at q = (1/7, 0, 0), ×2, 26 cm⁻¹, 2.6 km/s, 4.3 ps, 5.7%; branch 2 at q = (0, 0, 1/3), ×2, 20 cm⁻¹, 2.9 km/s, 4.2 ps, 5.3%; branch 2 at q = (1/7, 0, −1/3), ×2, 25 cm⁻¹, 2.3 km/s, 4.1 ps, 4.8%; branch 3 at q = (1/7, 0, 0), ×2, 41 cm⁻¹, 3.9 km/s, 1.3 ps, 3.9%; branch 1 at q = (1/7, 0, 0), ×2, 22 cm⁻¹, 2.5 km/s, 2.8 ps, 3.5%; branch 1 at q = (1/7, 1/3, −1/3), ×4, 35 cm⁻¹, 1.9 km/s, 1.7 ps, 2.5%. The modes nearest Γ also stand for the longer waves that the mesh misses, so their shares, and those of the lowest frequencies, depend on the mesh. The four-phonon rates are sampled at random, so the lifetime and share of a mode that is scattered mostly that way can be far off.", "It would be 18% higher without four-phonon scattering, the same with one isotope of each element, and the same by relaxation times, which treat every collision as resisting the flow. Tunnelling between modes gives 80% of it, or 0.57 W/(m K), which is left out of the shares of the heat above. Our own correction for the longest sound waves, which phono3py's mesh samples poorly, gives 3% of the conductivity. In grains of 100 nm, whose walls scatter every phonon, it is 0.70 W/(m K), or 99% as much. That includes 0.57 W/(m K) of tunnelling, which was calculated again with the walls' scattering added to the modes' widths. Of the heat in those grains, tunnelling aside, half is carried below 40 cm⁻¹ and nine tenths below 282, and the lowest three branches carry 59%. With tunnelling, the conductivity within such a grain is 0.66 W/(m K) along a, 0.59 along b and 0.81 along c. Tunnelling isn't calculated again for the mean values without four-phonon scattering and with one isotope of each element, but is held at 0.57 W/(m K).", "By the fitted force constants, the lowest optical mode at Γ is 38 cm⁻¹, with 54% of its kinetic energy on O (23% on O3 and 11% on O7) and 31% on Ba (17% on Ba1 and 13% on Ba2); and the lowest mode of the waves that double the cell, at q = (0, 0, 1/2), is 28 cm⁻¹, with 53% of its kinetic energy on Ba (28% on Ba1 and 25% on Ba2), 25% on O and 12% on P. Under 40 cm⁻¹ the fit can be off by tens of cm⁻¹, and can hide a weak instability. A mode can be low because its atoms are heavy, so these shares needn't show which atom is held most loosely.", "At 600 K its phonons are strongly damped. Heat then also shifts their frequencies, which is left out, and can change the value by a third or more. The widths and the four-phonon share may be too high, and the conductivity too low, since the crystal has stiff bonds, with phonons up to 1155 cm⁻¹, and where such bonds swing, as in a molecular ion, this method can overstate four-phonon scattering.", "A separate calculation of its harmonic spectrum, by frozen waves, found no imaginary mode at its own wavevectors."]}, "run_times": {"this_property": ["Drawing of randomly displaced supercells: 24 s on 4 vCPUs (AMD EPYC).", "r²SCAN+U single point, 40 runs (spin-polarised): from 60 s (312 atoms, 1 k-point) to 12 min (520 atoms, 2 k-points) on 16 vCPUs, summing to 3.7 h.", "PBEsol+U single point, 2 runs (104 atoms, spin-polarised): 30 s (9 k-points) and 1.9 min (36 k-points) on 16 vCPUs (AMD EPYC).", "PBEsol+U relaxation (104 atoms, 9 k-points, spin-polarised, 5 steps): 62 s on 16 vCPUs (AMD EPYC).", "PBEsol+U single point with band energies, 2 runs (104 atoms, 36 k-points, spin-polarised): 3.9 min (bands at 20 k-points) and 6.7 min (bands at 42 k-points) on 16 vCPUs (AMD EPYC).", "PBEsol+U DFPT permittivity and Born charges with their ground state (104 atoms, 9 k-points, further k-points of its own for the field's response, spin-polarised): 12 min on 16 vCPUs (Intel Xeon).", "phono3py and FourPhonon, phonon Boltzmann transport with three-phonon scattering and randomly sampled four-phonon processes, after a fit of force constants to given forces (52 atoms, 63 three-phonon q-points): 34 min on 16 vCPUs (AMD EPYC).", "Together these used 76 vCPU-hours."]}}